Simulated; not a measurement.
{"formula": "ZnMnP2O7", "space_group": "P-1", "property": "magnetic ground state among collinear orders", "method": {"name": "r²SCAN+U (U = 1.7 eV on Mn)", "program": "dft", "known_error": "On oxides and halides with a U in our tests, it told rightly whether a magnet has a net moment or is an antiferromagnet in 158 of 184, missed measured ordered moments by 0.3 μB on average, and gave an order to 10 of 11 that really have none. Its competing phases and elements may have used any of our builds. Put on one zero, their energies agreed within 0.13 meV per atom in nine of ten, but about one magnetic run in fifty ended in another state."}, "notes": ["The moments are spins alone, and a site's is that within a sphere whose radius is about 0.4 of its atom's shortest bond.", "A label such as O4 counts that element's sites, in the structure's order.", "In our tests on oxides of divalent Mn or Ni, the gap in r²SCAN with a U was mostly too narrow, by up to 1.8 eV."], "caution": "Some of these results are doubtful; see the notes after them.", "values": {"magnetic_order": "antiferromagnetic", "kind_of_order_is_decided_in_this_method": true, "net_moment_μB_per_formula_unit": 0.0, "site_moments_μB": {"Mn": [4.22, -4.22], "O4": [0.03, -0.03]}, "list_of_orders": [{"order": "the ground state's order (spins opposed in none of the Mn–Mn pairs at 3.53 Å, none at 5.01 Å, all at 5.18 Å and none at 5.52 Å)", "energy_meV_per_magnetic_atom": -1.8}, {"order": "spins opposed in none of the Mn–Mn pairs at 3.53 Å, none at 5.01 Å, all at 5.18 Å and all at 5.52 Å", "energy_meV_per_magnetic_atom": -1.8}, {"order": "spins opposed in none of the Mn–Mn pairs at 3.53 Å, all at 5.01 Å, all at 5.18 Å and none at 5.52 Å", "energy_meV_per_magnetic_atom": -1.1}, {"order": "spins opposed in none of the Mn–Mn pairs at 3.53 Å, all at 5.01 Å, all at 5.18 Å and all at 5.52 Å", "energy_meV_per_magnetic_atom": -1.0}, {"order": "spins opposed in all of the Mn–Mn pairs at 3.53 Å, none at 5.01 Å, all at 5.18 Å and none at 5.52 Å", "energy_meV_per_magnetic_atom": -1.0}, {"order": "parallel spins", "energy_meV_per_magnetic_atom": 0}]}, "structure": {"cell": {"a": 5.353, "b": 6.5, "c": 7.444, "alpha": 80.39, "beta": 84.83, "gamma": 72.67}, "sites": [["Zn", "2i", 0.1801, 0.3478, 0.3523], ["Mn", "2i", 0.2011, 0.8436, 0.8408], ["P", "2i", 0.2819, 0.8104, 0.3938], ["P", "2i", 0.2869, 0.315, 0.9135], ["O", "2i", 0.1151, 0.6521, 0.4233], ["O", "2i", 0.1208, 0.0457, 0.3369], ["O", "2i", 0.1317, 0.5404, 0.8268], ["O", "2i", 0.1367, 0.1478, 0.9277], ["O", "2i", 0.4018, 0.3149, 0.0941], ["O", "2i", 0.4602, 0.7553, 0.216], ["O", "2i", 0.4491, 0.7851, 0.5549]], "relaxed_in": "r²SCAN+U (U = 1.7 eV on Mn)", "starting_structure": "a calculated one from the Materials Project"}, "ground_state": {"method": "r²SCAN+U", "program": "dft", "energy_above_hull_meV_per_atom": 8}, "notes_on_the_results": {"notes": ["By their coarse meshes of k-points, the list's energies can be several meV off.", "The crystal lies 8 meV per atom above another structure of this formula, one from the Materials Project in space group P2_1/c.", "Spins are parallel out to 5.01 Å, and opposed in all of the Mn–Mn pairs at 5.18 Å and in all at 5.35 Å. The spins form alternating (110) layers, 4.6 Å apart.", "This is the lowest state found from 16 collinear starts. The list's distances and energies, per Mn, are from rougher runs with fewer k-points, on the structure relaxed from parallel spins. With the full k-points, and relaxed only where that promised a gain, this state lies 1.8 meV per Mn below parallel spins. Relaxing this order promised next to no gain, so its structure is the one to which the parallel start relaxed. The list leaves out further states, from −0.9 up."]}}